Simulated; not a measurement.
{"series": "On fluorinated α-Al₂O₃(0001), with 15.3 F per nm², SiCl₄ hands one Cl after another to one Al atom", "what_changes": "the number that the atom has already", "about": "These values are gathered from the members' own records, and the series may have further members that aren't given here. A pair of members is compared in the methods that have both. The methods disagree on it if two put it in opposite orders, each by more than any stated margin, and it's otherwise too close to tell if one is within that margin. Signs are counted likewise. A percentage is null where the mean size is within the margin. Agreement between methods doesn't show that they're right.", "quantities": [{"quantity": "the adsorption energy, in eV", "methods_and_checks": ["A model of a step in thermal atomic layer etching. Materials and reagents are varied systematically, so this pair needn't be a known or workable etch. A star marks what is bound to the surface. Each gas is the one written molecule, though some would condense or form dimers, as those of Al and Ga do strongly. Plane-wave PAW DFT on slabs in the DFT code, with no zero-point terms. A learned potential proposed the structures, r²SCAN+rVV10 converged them, and any other method is a single point on those. This sort missed our check against the temperatures at which chlorosilanes begin to exchange Cl for F on fluoride powders, which tests only an order. Over 14 cases, the path's highest point over the free reagent in r²SCAN+rVV10 put 16 of 22 like pairs (73%) in the measured order, where the mark was 75% and chance gives 50%. No other reagent or sort of surface was tested. Si(CH₃)₄, which doesn't react, lay above SiCl₄ on 5 of the 5 fluorides that have both values, where the mark was 5 of 6. No single step's measured barrier was found. RPBE has no dispersion term, so can put a state that dispersion binds, as it does a large adsorbed molecule, far too high. The methods' agreement is therefore also counted without it. A search with twice the effort and another seed led DFT to a highest saddle or a product over 0.1 eV lower in 8 of 28 repeated cases (by up to 1.19 eV), and to another sort of outcome in 3. On bare oxides alone, it found a lower one in 4 of 7. "], "members": [{"member": "0", "note": "F* + SiCl₄ → Cl* + SiFCl₃. Its own record lists a doubt.", "r²SCAN+rVV10": -0.32, "HSE06-D3(BJ)": -0.44, "rev-vdW-DF2": -0.27, "RPBE": 0.19, "ωB97M-V": -0.35}, {"member": "1", "note": "F* + SiCl₄ → Cl* + SiFCl₃. Its own record lists a doubt.", "r²SCAN+rVV10": -0.32, "HSE06-D3(BJ)": -0.45, "rev-vdW-DF2": -0.28, "RPBE": 0.19, "ωB97M-V": -0.35}, {"member": "2", "note": "F* + SiCl₄ → Cl* + SiFCl₃. The forms with several ligands are from one search alone. Its own record lists a doubt.", "r²SCAN+rVV10": -0.35, "HSE06-D3(BJ)": -0.48, "rev-vdW-DF2": -0.31, "RPBE": 0.2, "ωB97M-V": -0.38}], "agreement": {"margin": 0.03, "all methods but RPBE": {"on_each_member's_sign": {"agree": 3, "disagree": 0}, "on_each_pair's_order": {"agree": 0, "disagree": 0, "too_close_to_tell": 3}}, "all methods": {"on_each_member's_sign": {"agree": 0, "disagree": 3}, "on_each_pair's_order": {"agree": 0, "disagree": 0, "too_close_to_tell": 3}}, "HSE06-D3(BJ) against r²SCAN+rVV10": {"on_each_member's_sign": {"agree": 3, "disagree": 0}, "on_each_pair's_order": {"agree": 0, "disagree": 0, "too_close_to_tell": 3}, "mean_difference": -0.127, "mean_absolute_difference_as_percent_of_the_mean_size": 38.4, "mean_absolute_difference_in_changes_between_members_as_percent_of_their_mean_size": null}, "rev-vdW-DF2 against r²SCAN+rVV10": {"on_each_member's_sign": {"agree": 3, "disagree": 0}, "on_each_pair's_order": {"agree": 0, "disagree": 0, "too_close_to_tell": 3}, "mean_difference": 0.0433, "mean_absolute_difference_as_percent_of_the_mean_size": 13.1, "mean_absolute_difference_in_changes_between_members_as_percent_of_their_mean_size": null}, "ωB97M-V against r²SCAN+rVV10": {"on_each_member's_sign": {"agree": 3, "disagree": 0}, "on_each_pair's_order": {"agree": 0, "disagree": 0, "too_close_to_tell": 3}, "mean_difference": -0.03, "mean_absolute_difference_as_percent_of_the_mean_size": 9.1, "mean_absolute_difference_in_changes_between_members_as_percent_of_their_mean_size": null}, "RPBE against r²SCAN+rVV10": {"on_each_member's_sign": {"agree": 0, "disagree": 3}, "on_each_pair's_order": {"agree": 0, "disagree": 0, "too_close_to_tell": 3}, "mean_difference": 0.523, "mean_absolute_difference_as_percent_of_the_mean_size": 158.6, "mean_absolute_difference_in_changes_between_members_as_percent_of_their_mean_size": null}}}, {"quantity": "the reaction energy, in eV", "methods_and_checks": ["A model of a step in thermal atomic layer etching. Materials and reagents are varied systematically, so this pair needn't be a known or workable etch. A star marks what is bound to the surface. Each gas is the one written molecule, though some would condense or form dimers, as those of Al and Ga do strongly. Plane-wave PAW DFT on slabs in the DFT code, with no zero-point terms. A learned potential proposed the structures, r²SCAN+rVV10 converged them, and any other method is a single point on those. This sort missed our check against the temperatures at which chlorosilanes begin to exchange Cl for F on fluoride powders, which tests only an order. Over 14 cases, the path's highest point over the free reagent in r²SCAN+rVV10 put 16 of 22 like pairs (73%) in the measured order, where the mark was 75% and chance gives 50%. No other reagent or sort of surface was tested. Si(CH₃)₄, which doesn't react, lay above SiCl₄ on 5 of the 5 fluorides that have both values, where the mark was 5 of 6. No single step's measured barrier was found. RPBE has no dispersion term, so can put a state that dispersion binds, as it does a large adsorbed molecule, far too high. The methods' agreement is therefore also counted without it. A search with twice the effort and another seed led DFT to a highest saddle or a product over 0.1 eV lower in 8 of 28 repeated cases (by up to 1.19 eV), and to another sort of outcome in 3. On bare oxides alone, it found a lower one in 4 of 7. "], "members": [{"member": "0", "note": "F* + SiCl₄ → Cl* + SiFCl₃. The surface after is in the lowest form that was found with the ligand on that atom, and not the path's own. Its own record lists a doubt.", "r²SCAN+rVV10": 0.61, "rev-vdW-DF2": 0.62, "RPBE": 0.83, "HSE06-D3(BJ)": 0.52, "ωB97M-V": 0.55}, {"member": "1", "note": "F* + SiCl₄ → Cl* + SiFCl₃. The forms with several ligands are from one search alone. The surface after is in the lowest form that was found with the ligand on that atom, and not the path's own. r²SCAN+rVV10 chose that product, and in RPBE the path's own is lower. Its own record lists a doubt.", "r²SCAN+rVV10": 0.8, "rev-vdW-DF2": 0.79, "RPBE": 1.03, "HSE06-D3(BJ)": 0.68, "ωB97M-V": 0.73}, {"member": "2", "note": "F* + SiCl₄ → Cl* + SiFCl₃. The forms with several ligands are from one search alone. The surface after is in the lowest form that was found with the ligand on that atom, and not the path's own. r²SCAN+rVV10 chose that product, and in RPBE the path's own is lower. Its own record lists a doubt.", "r²SCAN+rVV10": 0.89, "rev-vdW-DF2": 0.87, "RPBE": 1.13, "HSE06-D3(BJ)": 0.76, "ωB97M-V": 0.81}], "agreement": {"margin": 0.03, "all methods but RPBE": {"on_each_member's_sign": {"agree": 3, "disagree": 0}, "on_each_pair's_order": {"agree": 3, "disagree": 0}}, "all methods": {"on_each_member's_sign": {"agree": 3, "disagree": 0}, "on_each_pair's_order": {"agree": 3, "disagree": 0}}, "rev-vdW-DF2 against r²SCAN+rVV10": {"on_each_member's_sign": {"agree": 3, "disagree": 0}, "on_each_pair's_order": {"agree": 3, "disagree": 0}, "mean_difference": -0.00667, "mean_absolute_difference_as_percent_of_the_mean_size": 1.7, "mean_absolute_difference_in_changes_between_members_as_percent_of_their_mean_size": 10.7}, "HSE06-D3(BJ) against r²SCAN+rVV10": {"on_each_member's_sign": {"agree": 3, "disagree": 0}, "on_each_pair's_order": {"agree": 3, "disagree": 0}, "mean_difference": -0.113, "mean_absolute_difference_as_percent_of_the_mean_size": 14.8, "mean_absolute_difference_in_changes_between_members_as_percent_of_their_mean_size": 14.3}, "ωB97M-V against r²SCAN+rVV10": {"on_each_member's_sign": {"agree": 3, "disagree": 0}, "on_each_pair's_order": {"agree": 3, "disagree": 0}, "mean_difference": -0.07, "mean_absolute_difference_as_percent_of_the_mean_size": 9.1, "mean_absolute_difference_in_changes_between_members_as_percent_of_their_mean_size": 7.1}, "RPBE against r²SCAN+rVV10": {"on_each_member's_sign": {"agree": 3, "disagree": 0}, "on_each_pair's_order": {"agree": 3, "disagree": 0}, "mean_difference": 0.23, "mean_absolute_difference_as_percent_of_the_mean_size": 30.0, "mean_absolute_difference_in_changes_between_members_as_percent_of_their_mean_size": 7.1}}}]}